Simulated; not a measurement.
{"material": "amorphous In₃₈Sn₃₆Al₁₈Hf₈ oxide", "nominal_atomic_percent": {"Al": 6.62, "Hf": 2.94, "In": 13.97, "O": 63.24, "Sn": 13.24}, "how_its_cells_were_made": "The learned potential PET-MAD-S 1.6 cooled 6 melts of about 99 atoms (starting temperature 3700 to 4100 K) at 80 to 91 K/ps, with its pressure corrected to DFT's, to 45% of their starting temperature, and then to 300 K in a few ps. VASP, in r²SCAN+rVV10 without spin, then relaxed each glass's atoms and volume at 0 K. Springs kept the hot anions from pairing. So fast a quench leaves more disorder than a real glass has, and the composition may really crystallise or unmix.", "cell": "Number 3 of 6. One cell's values scatter about the glass's.", "atoms_in_the_cell": {"Al": 6, "Hf": 3, "In": 14, "O": 62, "Sn": 13}, "structure": {"method": "A learned potential's quench, last relaxed in r²SCAN+rVV10 by our DFT code.", "cubic_cell_side_angstrom": 10.575, "positions_angstrom": {"Al": [[0.36, 3.72, 8.43], [9.1, 5.77, 3.0], [6.61, 9.04, 4.65], [7.12, 10.55, 7.17], [9.19, 4.98, 6.21], [0.19, 6.09, 10.52]], "Hf": [[1.85, 5.88, 4.27], [7.93, 2.78, 4.78], [6.21, 2.77, 7.74]], "In": [[2.64, 9.07, 10.07], [5.84, 6.53, 10.02], [0.78, 8.29, 2.02], [10.16, 0.52, 6.96], [5.93, 10.3, 10.03], [4.44, 3.8, 4.71], [3.06, 5.61, 1.07], [9.87, 0.43, 3.21], [6.37, 6.02, 6.51], [1.91, 9.01, 5.1], [1.23, 2.8, 5.35], [8.3, 3.62, 0.06], [8.26, 8.48, 1.7], [2.99, 1.32, 2.24]], "O": [[9.92, 4.64, 9.64], [2.38, 7.67, 3.32], [3.19, 10.23, 3.79], [9.76, 2.16, 0.64], [10.04, 9.89, 1.24], [0.26, 8.98, 6.5], [5.86, 5.1, 1.16], [7.66, 4.12, 6.65], [3.29, 2.12, 4.3], [1.62, 1.16, 6.64], [10.2, 7.38, 9.28], [8.29, 1.68, 3.07], [9.09, 4.33, 1.92], [3.59, 5.33, 3.18], [4.08, 5.2, 9.75], [8.52, 9.94, 6.26], [7.49, 7.71, 0.0], [2.64, 4.52, 5.74], [10.55, 4.01, 6.71], [0.92, 4.14, 3.69], [4.08, 10.43, 8.82], [5.34, 8.11, 3.76], [1.73, 7.18, 0.36], [1.46, 5.6, 8.43], [6.69, 3.96, 9.39], [2.14, 3.28, 8.37], [8.8, 4.65, 4.49], [0.97, 1.62, 2.56], [3.33, 9.75, 6.31], [6.77, 9.16, 8.32], [4.49, 1.77, 6.75], [5.85, 5.3, 4.62], [9.88, 6.85, 1.45], [2.38, 8.3, 8.23], [3.51, 3.14, 1.3], [9.89, 1.73, 5.09], [4.47, 6.77, 7.19], [10.15, 2.0, 8.55], [4.57, 2.42, 9.13], [8.22, 9.25, 3.69], [5.77, 9.73, 6.2], [7.16, 1.62, 6.25], [4.54, 7.27, 1.46], [4.99, 4.28, 6.99], [5.94, 0.05, 3.97], [7.6, 6.68, 2.74], [10.33, 6.72, 4.02], [7.19, 10.22, 1.13], [6.61, 2.36, 0.83], [2.39, 9.65, 1.43], [6.85, 1.05, 8.63], [9.56, 6.67, 6.69], [1.87, 7.0, 5.89], [1.67, 0.46, 9.69], [0.24, 9.33, 3.91], [1.17, 4.78, 0.89], [4.71, 8.3, 9.71], [9.37, 9.94, 8.85], [4.7, 0.23, 1.53], [7.2, 6.46, 8.36], [6.11, 2.71, 3.82], [7.38, 7.62, 5.49]], "Sn": [[3.99, 8.92, 2.49], [4.4, 0.53, 5.22], [10.28, 0.59, 10.12], [2.95, 1.44, 8.23], [8.36, 8.05, 8.82], [0.79, 7.3, 7.6], [0.27, 3.37, 1.92], [5.09, 3.48, 0.13], [6.49, 1.12, 2.37], [5.66, 6.22, 2.89], [4.42, 8.71, 7.66], [9.32, 8.23, 5.21], [3.27, 5.01, 7.77]]}}, "density": {"method": "The volume that VASP's r²SCAN+rVV10 gave after the learned potential's quench.", "known_error": "It was 4% from the measured density (root mean square) in 45 oxide glasses and dense films.", "g_per_cm3": 6.8}, "thermal_conductivity": {"method": "Calculated by the harmonic theory of Allen and Feldman, in r²SCAN+rVV10 without spin, by our plane-wave PAW DFT code. That relaxed the cell's atoms again at its volume, to 0.003 eV/Å, and found its force constants by perturbation theory, at 500 eV and Γ. They were interpolated to 4×4×4 wavevectors, with the long-ranged forces of the Born charges. A mode's diffusivity sums its couplings to the others by the heat flux, and we gave that sum's delta function a Gaussian's standard deviation of 1.2 meV, which is four spacings of the lower half of the modes. The modes have Bose–Einstein statistics, and the structure is frozen at every temperature. Anharmonicity, the long free paths of sound waves, any electrons' heat and a film's interfaces are left out.", "known_error": "It usually reads low, and it failed its check on films. For about 55 bulk oxide glasses at room temperature, it gave a median 0.8 of the measured value, and 0.65 to 1.1 for eight in ten. About a quarter of those were measured as diffusivities, which we multiplied by our own heat capacities. For 19 oxide and nitride films the median was 0.8 too, but that range was 0.5 to 1.6, and it predicted the changes between one laboratory's films no better than assuming none. In–Zn and In–Ga–Zn oxides read 0.45 to 0.75, and no oxide of Hf or Zr could be checked. Other temperatures are nearly unchecked, and the cold values can be much lower still, as Si₃N₄'s was at 100 K.", "at_300_k_w_per_m_k": 0.896, "along_x_y_and_z_at_300_k_w_per_m_k": [0.868, 0.956, 0.866], "by_temperature_w_per_m_k": {"100 K": 0.449, "150 K": 0.62, "200 K": 0.745, "250 K": 0.833, "300 K": 0.896, "400 K": 0.974, "500 K": 1.02, "600 K": 1.04}}, "dielectric_response": {"method": "Perturbation theory in r²SCAN+rVV10 by our DFT code, on a shifted 2×2×2 mesh, with the ions' part from the harmonic modes at Γ. One soft mode can dominate that part in a cell.", "known_error": "These weren't themselves checked against measurements. In 356 oxide cells both constants were a median 2% above those of a method in VASP, whose static constant erred by about 25% against measured oxides. That one was 1.6 to 1.8 times too high for five of nine films with much La or Zr, and only 0.4 to 0.6 of the four highest measured constants, those of Nb₂O₅, SrTa₂O₆, LaLuO₃ and a bismuth borate.", "electronic_dielectric_constant": 4.25, "static_dielectric_constant": 15.1, "mean_born_charges_e": {"Al": 3.03, "Hf": 4.79, "In": 3.36, "O": -2.15, "Sn": 4.12}}, "run_times": ["r²SCAN+rVV10 relaxation, perturbation theory with a field and Allen–Feldman sums in our DFT code (98 atoms): 587 s on 16 vCPUs (AMD EPYC)."]}